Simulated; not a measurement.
{"formula": "Ba2In2O5", "space_group": "C2/c", "property": "electronic permittivity and Born charges", "method": {"name": "HSE06 perturbation theory, with the ions held, on the structure from r²SCAN", "program": "dft", "known_error": "In our tests of HSE06 on 19 crystals without moments, the electronic permittivity was typically 2% from the measured one, and at worst 35% too low."}, "notes": ["Those differ slightly, which adds to the error of any difference between the runs, and can by itself fail a check.", "The indices and the reflectance, at normal incidence, hold well below the gap and above the vibrations, and the polarisability is by Clausius and Mossotti's relation. A single permittivity is a mean over directions, and the single index and the reflectance follow from the mean electronic permittivity. The principal indices are listed lowest first, and the birefringence is their spread.", "Tensors have x along a and y in the plane of a and b, and a Born tensor is that of the atom at its site's listed position, with a row for each direction of the field. An element's sites are numbered in the structure's order.", "The structure's stability wasn't tested in HSE06.", "The remaining notes are on the crystal's structure and ground state.", "The gap of an oxide of Zn, Cd, In or tetravalent Sn in r²SCAN is often half the real one."], "caution": "Some of these results are doubtful; see the notes after them.", "values": {"electronic_permittivity": 4.03, "refractive_index": 2.01, "principal_refractive_indices": [1.978, 1.988, 2.053], "birefringence": 0.075, "reflectance_below_the_gap": 0.112, "electronic_polarisability_Å3_per_formula_unit": 17.9, "electronic_permittivity_tensor": [[4.12, 0, -0.13], [0, 3.91, 0], [-0.13, 0, 4.05]], "born_charges_e": [{"site": "Ba1", "mean": 2.69, "tensor": [[2.39, 0.17, -0.05], [0.13, 2.68, 0.5], [-0.07, 0.34, 3.0]]}, {"site": "Ba2", "mean": 2.63, "tensor": [[2.86, 0, 0.12], [0, 2.63, 0], [0.12, 0, 2.4]]}, {"site": "In", "mean": 3.21, "tensor": [[3.48, 0.35, -0.36], [0.26, 3.01, 0.2], [-0.35, 0.51, 3.16]]}, {"site": "O1", "mean": -2.29, "tensor": [[-2.21, 0.43, -0.25], [0.3, -2.16, 0.34], [-0.28, 0.64, -2.5]]}, {"site": "O2", "mean": -2.37, "tensor": [[-2.64, -0.16, 0.45], [-0.29, -1.96, 0.19], [0.51, 0, -2.51]]}, {"site": "O3", "mean": -2.38, "tensor": [[-2.89, 0, 0.4], [0, -1.97, 0], [0.35, 0, -2.3]]}, {"site": "O4", "mean": -2.35, "tensor": [[-2.24, 0.14, 0.02], [0.25, -2.61, 0.38], [0.04, 0.27, -2.21]]}]}, "structure": {"cell": {"a": 10.415, "b": 5.986, "c": 10.404, "beta": 113.13}, "sites": [["Ba", "4c", 0.25, 0.25, 0], ["Ba", "4e", 0, 0.2306, 0.25], ["In", "8f", 0.1385, 0.2297, 0.6383], ["O", "4a", 0, 0, 0], ["O", "4d", 0.25, 0.25, 0.5], ["O", "4e", 0, 0.7479, 0.25], ["O", "8f", 0.2011, 0.445, 0.2052]], "relaxed_in": "r²SCAN", "starting_structure": "a calculated one from the Materials Project"}, "ground_state": {"method": "r²SCAN", "program": "dft", "energy_above_hull_meV_per_atom": 34, "magnetic_order": "none"}, "notes_on_the_results": {"notes": ["The field's k-mesh was a little too coarse. So HSE06's response is corrected by two thirds of the change that r²SCAN shows from that mesh to a converged one, since HSE06's electronic permittivity changed by about that share in our tests. Uncorrected, the mean electronic permittivity is 4.00.", "Where the gap without exact exchange is narrow or closed, as it is here, HSE06's electronic permittivity can be far off.", "The remaining notes are on the crystal's structure and ground state.", "Another structure of this formula, one from the Materials Project in space group Ima2, lies 33 meV per atom below the crystal."]}, "run_times": {"this_property": ["HSE06 single point (18 atoms, 30 k-points): 28 s on 16 vCPUs (AMD EPYC).", "HSE06 DFPT permittivity and Born charges with their ground state (18 atoms, 30 k-points): 12 min on 32 vCPUs (AMD EPYC).", "r²SCAN DFPT permittivity and Born charges with their ground state (18 atoms, 30 k-points): 91 s on 16 vCPUs (AMD EPYC).", "r²SCAN DFPT permittivity and Born charges with their ground state (18 atoms, 81 k-points, further k-points of its own for the field's response): 1.7 min on 16 vCPUs (AMD EPYC).", "Together these used 7.6 vCPU-hours."]}}